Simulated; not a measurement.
{"formula": "C20H28CuN10O8", "space_group": "P-1", "property": "band gap and magnetic moments under pressure", "method": {"name": "r²SCAN+rVV10, from cells of slightly less and more volume with the shape and atoms relaxed, at 0 K", "program": "dft", "known_error": "In our tests of r²SCAN on nine mostly stiff crystals without moments, the gap's dE/d ln V was on average 1.0 eV from the measured one and its dE/dP 7 meV per GPa, though a soft crystal's error per GPa can be many times that, and those tests say nothing of a magnet's slopes."}, "notes": ["Its molecules, chains or layers are only weakly bound to one another, so the modulus, and any slope per GPa, is rough.", "The remaining notes are on the crystal's structure and ground state.", "Without a U, the gap in r²SCAN+rVV10 of a compound with moments on an open d shell can be several times too narrow.", "r²SCAN+rVV10 can choose the wrong magnetic order, or give one to a crystal that really has none."], "caution": "Some of these results are doubtful; see the notes after them.", "structure": {"cell": {"a": 8.407, "b": 8.717, "c": 10.203, "alpha": 83.81, "beta": 66.08, "gamma": 61.66}, "sites": [["Cu", "1a", 0, 0, 0], ["C", "2i", 0.0623, 0.0424, 0.691], ["C", "2i", 0.1083, 0.1399, 0.5823], ["C", "2i", 0.1087, 0.2286, 0.7766], ["C", "2i", 0.2062, 0.3762, 0.5539], ["C", "2i", 0.2809, 0.6192, 0.9046], ["C", "2i", 0.4182, 0.3163, 0.5287], ["C", "2i", 0.4011, 0.7353, 0.3276], ["C", "2i", 0.4385, 0.7706, 0.8524], ["C", "2i", 0.4225, 0.402, 0.1825], ["C", "2i", 0.4401, 0.6843, 0.1764], ["O", "2i", 0.1109, 0.3713, 0.085], ["O", "2i", 0.1439, 0.2208, 0.265], ["O", "2i", 0.1985, 0.0936, 0.0678], ["O", "2i", 0.4136, 0.3488, 0.6633], ["N", "2i", 0.062, 0.0999, 0.8115], ["N", "2i", 0.1369, 0.2571, 0.638], ["N", "2i", 0.1511, 0.2289, 0.1389], ["N", "2i", 0.254, 0.7817, 0.9079], ["N", "2i", 0.4752, 0.5044, 0.8511], ["H", "2i", 0.0242, 0.9401, 0.6924], ["H", "2i", 0.1217, 0.1395, 0.4727], ["H", "2i", 0.1235, 0.301, 0.8463], ["H", "2i", 0.1109, 0.5078, 0.6118], ["H", "2i", 0.1675, 0.5801, 0.9378], ["H", "2i", 0.1941, 0.3764, 0.4516], ["H", "2i", 0.2639, 0.4648, 0.2203], ["H", "2i", 0.3046, 0.7493, 0.1587], ["H", "2i", 0.2975, 0.6951, 0.4091], ["H", "2i", 0.3354, 0.8783, 0.344], ["H", "2i", 0.4574, 0.8854, 0.8468], ["H", "2i", 0.4541, 0.2769, 0.9011], ["H", "2i", 0.4794, 0.3891, 0.447], ["H", "2i", 0.5106, 0.1763, 0.4892]], "relaxed_in": "r²SCAN+rVV10", "starting_structure": "a measured one from the Crystallography Open Database"}, "values": {"gap_slope_with_pressure_meV_per_GPa": -6.7, "gap_slope_with_log_volume_eV": 0.11, "least_direct_gap_slope_with_log_volume_eV": -2.07, "log_moment_slope_with_log_volume": null, "hydrostatic_bulk_modulus_GPa": 16.4}, "ground_state": {"method": "r²SCAN+rVV10", "program": "dft", "energy_above_hull_meV_per_atom": 336, "band_gap_eV": 2.02, "magnetic_order": "ferromagnetic", "kind_of_order_is_decided_in_this_method": false}, "notes_on_the_results": {"notes": ["With 2% less and more volume (steps of 0.02 in ln V), and the shape and atoms relaxed, in the same magnetic order, the pressure changes by +0.36 and −0.29 GPa, which is a bulk modulus of 16.4 GPa. Each 1% of volume changes a by 0.41%, b by 0.28% and c by 0.13%, and the angles too.", "The r²SCAN+rVV10 gap changes by −3 meV when squeezed and by +2 meV when stretched, so dE/d ln V is 0.11 eV and dE/dP is −6.7 meV per GPa.", "The least direct gap changes by +42 meV when squeezed and by −41 meV when stretched, so its dE/d ln V is −2.07 eV and its dE/dP is 126.4 meV per GPa.", "The moments are too weak for a slope, at 0.018 μB per atom. From the squeezed cell to the stretched one, the integral of the spin density's size is 0.018, 0.018 and 0.018 μB per atom.", "A slope of under 1 eV in the volume is within the method's error, so even its sign is unsure.", "The remaining notes are on the crystal's structure and ground state.", "Its volume ends 6% smaller than in the measured structure from which it began. The calculation leaves out thermal and zero-point expansion.", "The magnetic order is undecided, since the lowest states are too close to rank with confidence. The spins lie 8.4 Å or more apart and hardly couple, so they would be paramagnetic at all but the lowest temperatures."]}, "run_times": {"this_property": ["r²SCAN+rVV10 relaxation in a fixed cell, 11 runs (67 atoms, 80 k-points, spin-polarised): from 1.7 min (5 steps) to 13 min (9 steps) on 16 vCPUs, summing to 46 min.", "r²SCAN+rVV10 single point with band energies, 3 runs (67 atoms, 80 k-points, bands at 23 k-points, spin-polarised): 40 s to 2.4 min each on 16 vCPUs, summing to 3.8 min.", "Together these used 13 vCPU-hours."]}}